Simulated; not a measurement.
{"formula": "Ba4B11O20F", "space_group": "Cmc2_1", "property": "relaxed structure and ground state", "method": {"name": "vdW-DF3-opt2", "program": "VASP 6.6.1", "in_general": "The crystal is relaxed with density functional theory in VASP, a plane-wave PAW code, using vdW-DF3-opt2, a nonlocal van der Waals functional, with spin. DFT starts from a learned potential's guess (PET-MAD or PET-OMat) where that lies near the starting structure, and from the starting structure too where the guess goes far. A few collinear magnetic orders are tried wherever a moment survives, and the relaxation keeps the starting symmetry unless such an order lowers it. All this is at 0 K, for perfectly ordered crystals, without zero-point energy, spin–orbit coupling or a Hubbard U. VASP gives the energies, forces and stresses, and our own optimiser moves the atoms and the cell, with the stress corrected for the finite cutoff."}, "values": {"volume_Å3_per_atom": 12.03, "density_g_per_cm3": 3.86, "formation_energy_eV_per_atom": -2.857, "band_gap_eV": 4.89, "least_direct_gap_eV": 4.9, "magnetic_order": "none"}, "structure": {"cell": {"a": 18.857, "b": 10.668, "c": 8.613}, "sites": [["Ba", "4a", 0, 0.0889, 0], ["Ba", "4a", 0, 0.3234, 0.379], ["Ba", "8b", 0.1734, 0.252, 0.7156], ["B", "4a", 0, 0.3304, 0.7881], ["B", "8b", 0.0652, 0.4216, 0.0206], ["B", "8b", 0.1476, 0.2563, 0.1127], ["B", "8b", 0.163, 0.1015, 0.3254], ["B", "8b", 0.1793, 0.0327, 0.0589], ["B", "8b", 0.1903, 0.4707, 0.0362], ["O", "4a", 0, 0.2396, 0.6786], ["O", "4a", 0, 0.4821, 0.064], ["O", "8b", 0.0633, 0.3728, 0.8563], ["O", "8b", 0.0796, 0.3168, 0.1249], ["O", "8b", 0.1227, 0.4822, 0.528], ["O", "8b", 0.1408, 0.1444, 0.0125], ["O", "8b", 0.1526, 0.0811, 0.4808], ["O", "8b", 0.1667, 0.0021, 0.2253], ["O", "8b", 0.1714, 0.2219, 0.2727], ["O", "8b", 0.2029, 0.3429, 0.0458], ["O", "8b", 0.2443, 0.4435, 0.5342], ["F", "4a", 0, 0.0861, 0.2979]], "relaxed_in": "vdW-DF3-opt2", "starting_structure": "a measured one from the Crystallography Open Database", "before_relaxation": {"space_group": "Cmc2_1", "cell": {"a": 18.811, "b": 10.715, "c": 8.603}, "sites": [["Ba", "4a", 0, 0.0865, 0], ["Ba", "4a", 0, 0.3266, 0.3717], ["Ba", "8b", 0.1743, 0.2508, 0.7132], ["B", "4a", 0, 0.3301, 0.7835], ["B", "8b", 0.0645, 0.4166, 0.0134], ["B", "8b", 0.1469, 0.2542, 0.1118], ["B", "8b", 0.1617, 0.0993, 0.3238], ["B", "8b", 0.1805, 0.0322, 0.059], ["B", "8b", 0.1903, 0.4664, 0.0361], ["O", "4a", 0, 0.2413, 0.6697], ["O", "4a", 0, 0.4785, 0.0554], ["O", "8b", 0.0621, 0.3686, 0.8509], ["O", "8b", 0.079, 0.3133, 0.1162], ["O", "8b", 0.1223, 0.4896, 0.5211], ["O", "8b", 0.143, 0.1431, 0.0106], ["O", "8b", 0.1534, 0.0794, 0.4788], ["O", "8b", 0.1665, 0.0025, 0.2238], ["O", "8b", 0.168, 0.2201, 0.2725], ["O", "8b", 0.2033, 0.3413, 0.0495], ["O", "8b", 0.2431, 0.4474, 0.5357], ["F", "4a", 0, 0.0881, 0.2976]]}}, "measured": ["Measured at an unlisted temperature: a = 18.811 Å, b = 10.715 Å and c = 8.603 Å (Wu et al., Journal of the American Chemical Society, 2013; COD 4119492). The relaxed volume is 0.1% smaller. In the measured cell, the relaxed fractional coordinates put every atom within 0.09 Å of its measured place."], "notes_on_the_results": {"notes": ["Relaxed Ba₄B₁₁O₂₀F: space group Cmc2_1, 72 atoms in the primitive cell, 12.03 Å³ per atom, 3.86 g/cm³", "Neighbours: Ba1 has 2 F at 2.55 and 2.57 Å and 5 O (2 at 2.72, 2 at 3.05 and 1 at 3.20 Å) [4 more O at 3.41 to 3.48 Å]. Ba2 has 7 O (4 at 2.62 to 2.73 and 3 at 3.14 to 3.20 Å) and 1 F at 2.63 Å [4 more O at 3.46 to 3.53 Å]. Ba3 has 10 O at 2.71 to 3.29 Å [2 more O at 3.78 to 3.83 Å]. B1, B4 and B6 have 3 O at 1.35 to 1.41 Å. B2, B3 and B5 have 4 O at 1.44 to 1.51 Å. O1 has 1 B at 1.35 Å and 4 Ba (1 at 2.73, 1 at 3.20 and 2 at 3.29 Å). O2, O3, O7, O8 and O11 have 2 B at 1.37 to 1.51 Å (116 to 127° apart) and 1 Ba at 2.62 to 2.90 Å. O4 has 2 B at 1.44 and 1.46 Å (118° apart) and 2 Ba at 2.65 and 3.05 Å. O5 and O10 have 2 B at 1.37 to 1.51 Å (115 to 120° apart) and 2 Ba at 2.93 to 3.14 Å. O6 has 2 B at 1.45 and 1.48 Å (117° apart) and 2 Ba at 2.72 and 2.87 Å. O9 has 2 B at 1.37 and 1.50 Å (120° apart) and 1 Ba at 2.98 Å. F has 3 Ba (1 at 2.55, 1 at 2.57 and 1 at 2.63 Å). The shortest Ba–B distance is 3.16 Å.", "DFT ends in this structure both from the starting structure and from a learned potential's guess.", "Formation energy: −2.857 eV per atom, from bcc Ba (space group Im-3m), α-rhombohedral B (space group R-3m), O₂ molecules and F₂ molecules.", "Magnetism: no moments survive from a start with parallel spins.", "Band gap (vdW-DF3-opt2): 4.89 eV, indirect, from a point near k = (0, 0, 0.3) to Γ. At their nearest, the two edges' k-points lie 0.22 Å⁻¹ apart. The least direct gap is 4.90 eV, at Γ. Here k is in the reciprocal axes of the conventional cell."]}, "run_times": {"this_calculation": ["The learned potential PET-MAD, first guess at the structure, which DFT may not use (72 atoms): 32 s on 4 vCPUs (AMD EPYC).", "VASP, vdW-DF3-opt2 single point, 3 runs (72 atoms): from 7.8 min to 12 min (both of those: 9 k-points, spin-polarised, light settings) on 32 vCPUs (AMD EPYC), summing to 31 min.", "The learned potential PET-OMat, finite-difference Hessian to precondition DFT's relaxation, 2 runs (72 atoms): 24 to 31 s each on 4 vCPUs (Intel Xeon).", "VASP, vdW-DF3-opt2 relaxation, 2 runs (72 atoms): 22 min (6 k-points, 5 steps) and 25 min (9 k-points, 6 steps) on 32 vCPUs (AMD EPYC).", "VASP, vdW-DF3-opt2 single point with band energies (72 atoms, 16 k-points, bands at 51 k-points): 31 min on 32 vCPUs (AMD EPYC).", "Together these used 58 vCPU-hours."]}}